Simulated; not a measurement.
{"material": "amorphous SiO₂/largely crystalline HfO₂ with an oxide layer of 75% Dy and 25% Ge", "family": "dipole layers between amorphous silica and largely crystalline hafnia", "design": {"dopant": "Ge", "codopant": "Dy", "share": 75}, "added_cations_1e14_per_cm2": {"Dy": 5.44, "Ge": 1.81}, "method": "Learned potentials made this structure. NEP89 quenched the two films, and PET-MAD relaxed them, and then, with every mass set to 25 u, melted the middle of the stack at 5000 K, held it at 3200 K for 4.5 ps, cooled it to 1400 K in 9 ps and then to 100 K, and relaxed it. r²SCAN in our DFT code at 500 eV (PAW, Γ point, dipole correction) then relaxed it for up to 12 steps, towards 0.12 eV/Å. Atoms tagged 0 stayed where the potentials put them, and those tagged 2 moved as one body. The undoped stacks' and crystalline oxides' values were calculated beforehand in our DFT code, with the same PAW files. A threshold shift is the vacuum step of a blank, which is the same stack with a layer of HfO₂, less this stack's. The learned potential is poor for open 4f shells, so it melted Y in place of Dy, and only the DFT relaxation tells the two apart. There Dy is trivalent, with its 4f electrons held in the core, so their levels are left out of the gap.", "check_against_measurements": "This method missed its check: for six elements, differences between mean shifts were 0.32 V off, where 0.25 was allowed and predicting no change gives 0.44. That supports a large change's direction, and not its size. The other quantities are unchecked. Measured with Dy alone, in other stacks: about −0.25 V from a 1 nm cap, of which an unknown share reached the interface (Van Elshocht et al., Journal of Vacuum Science and Technology B 27, 209, 2009). No measured shift was compared for Ge.", "limits": "There is no silicon channel, gate metal or fixed charge, and the layer was put at the interface by hand. The potentials have no explicit long-range electrostatics. PET-MAD's energies favour large dipoles more than r²SCAN's do, so it probably exaggerates differences between layers. The slab's free faces can set its gap. The melt's height is fixed by an assumed volume for each oxide, which the added thickness mostly repeats.", "note": "This is one small glass. Its step scatters from glass to glass by 0.6 to 1.2 V, depending on the layer, so only the mean of many is a prediction. A state's shares are as our DFT code divides it among the atoms, and another division would give other shares.", "caution": "Some of these results are doubtful; see the notes after them.", "zero_of_the_shifts": "The blank only adds HfO₂ to HfO₂, which should shift nothing, yet its vacuum step lies 0.26 ± 0.05 V from that of the stack with no layer, for an unknown cause. So the zero of these shifts is unsure by about that much, and those from the blank were mostly more negative than the measured ones.", "threshold_shift_of_all_cells_V": {"mean": -0.312, "standard_error": 0.073, "cells": 125, "mean_from_the_stack_with_no_layer": -0.043}, "r2SCAN": {"vacuum_step_hafnia_less_silica_eV": 0.007, "slab_gap_eV": 3.748, "highest_filled_state_shares": {"O": 0.96, "Si": 0.0, "Hf": 0.04, "Ge": 0.0, "Dy": 0.0}, "lowest_empty_state_shares": {"O": 0.4, "Si": 0.0, "Hf": 0.57, "Ge": 0.02, "Dy": 0.01}, "threshold_shift_V": -1.527, "largest_force_left_eV_per_angstrom": 0.116, "dopants": {"Dy": {"effective_coordination_number": 5.19, "oxygen_bond_angstrom": 2.263, "share_of_its_oxygens_on_Si": 0.57, "share_of_its_oxygens_on_Hf": 0.57}, "Ge": {"effective_coordination_number": 3.92, "oxygen_bond_angstrom": 1.772, "share_of_its_oxygens_on_Si": 0.25, "share_of_its_oxygens_on_Hf": 0.62}}, "Si_O_Si_bridges": 41, "oxygens_on_one_Si": 15, "O_O_bonds": 0}, "structure_from_the_learned_potentials": {"cell_angstrom": [10.5, 10.5, 29.0], "elements": "O Si O Si O O O Si O O Si Si O O Si Si O Si O Si O O O O O O Si O O Si Si O Si O O O O O O O O O Si O Si Si Si Si O O O O O O O O Si Si O O O O Si Si O O Si O O O O Si O O Hf O Hf O O O O O O O Hf Hf O Hf O O O O O O O O O O O Hf O Hf O O O Hf Hf O Hf O Hf O O O O Hf O O O O O Hf Hf Hf O Hf O Hf O O O O O Hf Hf O Hf Hf Hf O Hf O Hf O Ge O O O O O Dy Dy O Dy O O O O O O Dy Ge Dy Dy O", "tags": "100110101110011100010110001110011100100000011001011110001000101100111110121121111111111222122111222222212111222122212121222111112221211222211122111111111111111111111", "positions_angstrom": [[9.995, 3.505, 18.186], [8.084, 5.656, 6.466], [2.458, 1.23, 7.662], [2.65, 3.355, 11.177], [4.051, 6.136, 9.858], [4.621, 7.228, 5.371], [2.521, 3.274, 9.607], [8.967, 0.831, 7.05], [3.589, 7.014, 12.397], [6.012, 7.982, 10.389], [5.119, 1.528, 11.07], [7.81, 8.662, 6.667], [7.625, 8.585, 8.3], [8.462, 6.526, 10.659], [2.871, 6.182, 11.109], [6.604, 9.151, 9.468], [8.011, 5.58, 8.094], [2.859, 3.557, 5.633], [8.404, 7.239, 6.139], [8.985, 6.561, 12.256], [5.014, 1.647, 7.108], [7.615, 6.272, 13.135], [1.131, 3.221, 11.806], [6.356, 9.006, 6.035], [0.539, 3.223, 7.83], [4.599, 8.04, 7.834], [7.481, 2.973, 12.032], [9.693, 4.348, 10.041], [4.72, 8.606, 14.171], [5.016, 5.669, 5.785], [3.93, 6.607, 8.26], [7.416, 10.261, 10.352], [1.24, 7.406, 9.067], [3.69, 2.187, 11.538], [9.648, 1.973, 6.101], [4.716, 5.544, 7.363], [1.584, 0.615, 10.127], [10.43, 6.488, 8.818], [6.643, 5.344, 5.701], [5.637, 10.237, 8.624], [2.336, 6.854, 8.018], [2.965, 3.714, 7.244], [6.07, 1.26, 8.255], [8.545, 1.893, 11.42], [3.264, 7.976, 13.74], [10.417, 3.417, 6.312], [4.815, 8.59, 6.305], [8.512, 0.241, 11.421], [9.85, 0.458, 8.344], [9.897, 10.119, 10.854], [8.056, 10.25, 12.91], [1.422, 5.466, 10.753], [2.132, 7.62, 10.486], [3.967, 4.629, 5.038], [7.546, 1.38, 7.608], [0.984, 8.976, 8.91], [7.399, 9.311, 17.2], [3.644, 0.997, 6.52], [3.87, 9.921, 6.09], [9.304, 4.615, 6.081], [6.12, 1.994, 12.302], [1.226, 3.705, 5.329], [9.085, 5.721, 9.344], [0.235, 4.49, 11.286], [8.76, 9.914, 6.262], [3.258, 1.998, 5.273], [0.301, 10.362, 9.51], [2.345, 9.197, 13.128], [5.696, 2.064, 9.648], [9.983, 5.288, 12.473], [4.893, 10.459, 11.308], [2.073, 2.758, 8.196], [8.486, 2.606, 20.255], [3.25, 9.069, 22.14], [5.37, 1.778, 17.038], [0.316, 10.398, 19.456], [1.498, 7.955, 22.426], [1.023, 8.625, 17.567], [3.489, 1.584, 17.937], [3.553, 7.473, 18.102], [8.0, 3.448, 13.502], [10.148, 7.663, 15.334], [4.994, 2.609, 20.244], [8.415, 7.906, 20.22], [3.375, 1.523, 19.922], [6.701, 6.946, 19.652], [5.095, 6.381, 16.144], [10.248, 0.042, 23.529], [8.497, 4.139, 23.955], [4.996, 4.139, 23.962], [3.877, 0.841, 13.657], [8.5, 1.333, 23.904], [1.5, 9.393, 23.953], [10.011, 6.716, 18.037], [4.404, 3.552, 16.416], [7.877, 5.292, 19.17], [10.247, 9.069, 22.139], [8.497, 9.391, 23.955], [4.997, 6.582, 23.905], [3.249, 5.289, 23.531], [10.245, 1.292, 21.944], [3.25, 0.038, 23.531], [1.495, 6.583, 23.898], [5.412, 5.273, 19.188], [1.494, 1.335, 23.901], [10.276, 1.88, 19.469], [1.835, 10.385, 17.819], [3.189, 9.998, 19.388], [6.748, 0.04, 23.531], [3.25, 3.819, 22.14], [8.496, 2.704, 22.429], [8.769, 9.565, 17.972], [6.744, 3.82, 22.141], [3.25, 1.292, 21.949], [4.998, 9.39, 23.958], [10.091, 8.484, 19.165], [6.742, 6.543, 21.949], [0.187, 10.474, 14.494], [6.745, 9.071, 22.139], [1.603, 2.448, 20.166], [10.248, 6.541, 21.945], [8.496, 7.954, 22.429], [6.746, 5.288, 23.533], [9.334, 9.096, 14.33], [4.924, 7.945, 20.291], [6.79, 3.633, 19.707], [6.743, 2.788, 17.974], [2.141, 0.436, 14.516], [1.501, 4.141, 23.955], [3.249, 6.542, 21.947], [5.001, 1.333, 23.907], [2.93, 10.081, 16.129], [8.499, 6.58, 23.899], [1.033, 6.846, 16.445], [9.054, 5.065, 17.414], [10.249, 3.817, 22.14], [4.998, 7.952, 22.43], [1.5, 2.703, 22.427], [10.249, 5.289, 23.528], [0.076, 5.048, 16.047], [4.297, 5.309, 17.457], [5.816, 1.635, 15.144], [4.997, 2.702, 22.432], [6.746, 1.294, 21.947], [3.249, 8.172, 19.691], [1.583, 7.926, 20.215], [5.576, 4.762, 13.664], [9.566, 7.966, 12.659], [7.577, 9.253, 15.543], [7.711, 5.003, 15.894], [4.674, 8.391, 16.461], [1.363, 3.412, 16.695], [2.581, 7.317, 15.048], [5.911, 6.025, 11.503], [6.698, 7.94, 17.856], [3.45, 4.665, 11.761], [6.063, 10.313, 17.314], [0.728, 1.465, 17.555], [2.314, 5.278, 17.308], [2.171, 2.416, 14.9], [5.901, 10.463, 13.693], [7.212, 4.852, 14.265], [4.284, 2.987, 14.202], [2.877, 9.708, 11.052], [6.965, 4.192, 11.138]]}, "structure_after_r2SCAN": {"cell_angstrom": [10.5, 10.5, 29.0], "elements": "O Si O Si O O O Si O O Si Si O O Si Si O Si O Si O O O O O O Si O O Si Si O Si O O O O O O O O O Si O Si Si Si Si O O O O O O O O Si Si O O O O Si Si O O Si O O O O Si O O Hf O Hf O O O O O O O Hf Hf O Hf O O O O O O O O O O O Hf O Hf O O O Hf Hf O Hf O Hf O O O O Hf O O O O O Hf Hf Hf O Hf O Hf O O O O O Hf Hf O Hf Hf Hf O Hf O Hf O Ge O O O O O Dy Dy O Dy O O O O O O Dy Ge Dy Dy O", "tags": "100110101110011100010110001110011100100000011001011110001000101100111110121121111111111222122111222222212111222122212121222111112221211222211122111111111111111111111", "positions_angstrom": [[10.145, 3.502, 18.004], [8.084, 5.656, 6.466], [2.458, 1.23, 7.662], [2.641, 3.319, 11.172], [4.081, 6.111, 9.832], [4.621, 7.228, 5.371], [2.526, 3.282, 9.598], [8.967, 0.831, 7.05], [3.679, 6.976, 12.322], [5.996, 8.027, 10.382], [5.14, 1.548, 11.075], [7.81, 8.662, 6.667], [7.625, 8.585, 8.3], [8.458, 6.555, 10.619], [2.909, 6.15, 11.077], [6.624, 9.176, 9.469], [8.011, 5.58, 8.094], [2.859, 3.557, 5.633], [8.404, 7.239, 6.139], [9.028, 6.624, 12.194], [5.014, 1.647, 7.108], [7.669, 6.367, 13.091], [1.115, 3.222, 11.776], [6.356, 9.006, 6.035], [0.539, 3.223, 7.83], [4.599, 8.04, 7.834], [7.495, 3.05, 11.944], [9.699, 4.359, 10.028], [4.851, 8.589, 14.05], [5.016, 5.669, 5.785], [3.93, 6.607, 8.26], [7.488, 10.285, 10.285], [1.24, 7.401, 9.071], [3.669, 2.136, 11.51], [9.648, 1.973, 6.101], [4.716, 5.544, 7.363], [1.662, 0.628, 10.047], [10.43, 6.488, 8.818], [6.643, 5.344, 5.701], [5.637, 10.237, 8.624], [2.336, 6.854, 8.018], [2.965, 3.714, 7.244], [6.07, 1.26, 8.255], [8.537, 1.964, 11.313], [3.388, 8.009, 13.606], [10.417, 3.417, 6.312], [4.815, 8.59, 6.305], [8.559, 0.321, 11.351], [9.85, 0.458, 8.344], [9.972, 10.229, 10.851], [8.132, 10.325, 12.832], [1.44, 5.477, 10.728], [2.178, 7.604, 10.457], [3.967, 4.629, 5.038], [7.546, 1.38, 7.608], [0.984, 8.976, 8.91], [7.502, 9.297, 17.035], [3.644, 0.997, 6.52], [3.87, 9.921, 6.09], [9.304, 4.615, 6.081], [6.135, 2.088, 12.269], [1.226, 3.705, 5.329], [9.08, 5.723, 9.339], [0.248, 4.512, 11.267], [8.76, 9.914, 6.262], [3.258, 1.998, 5.273], [0.342, 10.39, 9.49], [2.532, 9.248, 12.927], [5.69, 2.073, 9.635], [10.015, 5.348, 12.435], [4.988, 10.474, 11.291], [2.073, 2.758, 8.196], [8.624, 2.573, 20.051], [3.384, 8.997, 21.916], [5.529, 1.787, 16.918], [0.448, 10.371, 19.254], [1.632, 7.882, 22.201], [1.135, 8.6, 17.379], [3.606, 1.522, 17.735], [3.654, 7.42, 17.938], [8.053, 3.538, 13.392], [10.232, 7.685, 15.154], [5.13, 2.561, 20.007], [8.544, 7.862, 20.01], [3.507, 1.488, 19.712], [6.839, 6.907, 19.46], [5.167, 6.356, 15.981], [10.383, -0.031, 23.304], [8.631, 4.067, 23.73], [5.13, 4.066, 23.738], [4.071, 0.864, 13.632], [8.634, 1.261, 23.679], [1.634, 9.321, 23.728], [10.14, 6.689, 17.857], [4.536, 3.54, 16.311], [8.011, 5.26, 19.005], [10.382, 8.997, 21.915], [8.631, 9.319, 23.73], [5.132, 6.51, 23.68], [3.384, 5.217, 23.306], [10.379, 1.22, 21.72], [3.384, -0.034, 23.307], [1.629, 6.511, 23.673], [5.547, 5.236, 18.997], [1.628, 1.262, 23.677], [10.403, 1.853, 19.266], [1.937, 10.367, 17.633], [3.323, 9.953, 19.18], [6.882, -0.033, 23.306], [3.385, 3.747, 21.915], [8.63, 2.631, 22.204], [8.884, 9.536, 17.789], [6.878, 3.748, 21.917], [3.384, 1.22, 21.724], [5.133, 9.318, 23.734], [10.226, 8.454, 18.991], [6.877, 6.471, 21.724], [0.321, 10.492, 14.308], [6.88, 8.998, 21.914], [1.738, 2.407, 19.946], [10.382, 6.469, 21.72], [8.631, 7.882, 22.204], [6.881, 5.216, 23.308], [9.44, 9.148, 14.195], [5.063, 7.91, 20.078], [6.927, 3.599, 19.528], [6.961, 2.747, 17.8], [2.279, 0.45, 14.345], [1.635, 4.069, 23.73], [3.383, 6.47, 21.723], [5.136, 1.261, 23.682], [3.008, 10.044, 15.938], [8.634, 6.508, 23.674], [1.112, 6.836, 16.256], [9.174, 5.048, 17.27], [10.383, 3.745, 21.915], [5.132, 7.88, 22.205], [1.634, 2.631, 22.203], [10.383, 5.217, 23.303], [0.139, 5.044, 15.83], [4.371, 5.314, 17.314], [6.015, 1.705, 15.047], [5.131, 2.63, 22.207], [6.881, 1.222, 21.722], [3.381, 8.153, 19.521], [1.707, 7.894, 20.01], [5.639, 4.833, 13.548], [9.641, 8.034, 12.507], [7.668, 9.281, 15.375], [7.757, 5.048, 15.806], [4.784, 8.372, 16.328], [1.419, 3.409, 16.476], [2.662, 7.361, 14.885], [5.937, 6.066, 11.501], [6.808, 7.913, 17.654], [3.45, 4.627, 11.735], [6.159, 10.29, 17.151], [0.828, 1.44, 17.339], [2.396, 5.259, 17.068], [2.28, 2.433, 14.698], [6.046, 10.467, 13.695], [7.262, 4.925, 14.185], [4.416, 3.006, 14.13], [3.015, 9.68, 10.839], [6.979, 4.252, 11.034]]}, "notes_on_the_results": {"known_limit": "Where our DFT code holds a lanthanide's 4f shell in the core, it uses pslibrary's PAW files with an added f projector. That projector was set by agreement with VASP, so a repeat in VASP isn't wholly independent. "}, "run_times": ["melt and quench of 2 cells with the learned potential PET-MAD, 64 runs (165 atoms): 2,456 to 5,057 s each on 4 vCPUs (AMD EPYC, Intel Xeon).", "r²SCAN relaxation in our DFT code, 128 runs (165 atoms): 150 to 1,393 s each on 16 vCPUs (AMD EPYC, Intel Xeon).", "HSE06 single point in our DFT code, 3 runs (165 atoms): 461 to 1,679 s each on 16 vCPUs (AMD EPYC, Intel Xeon)."]}